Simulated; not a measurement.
{"formula": "SrCaCu2Ge2", "space_group": "P-3m1", "property": "plasma frequency and Fermi velocity", "method": {"name": "r²SCAN", "program": "The DFT code and BoltzTraP2 26.3.1", "known_error": "In our tests on 28 metals, its plasma frequencies missed the measured ones by 13% in the median and were mostly too high, most of all in the magnets Fe and FeSn, at 1.7 and 2.6 times the measured."}, "notes": ["BoltzTraP2 interpolated the bands from 198 irreducible k-points. The sums over the Fermi surface are at 300 K, without spin–orbit coupling. The plasma frequency is Drude's, unscreened. All electrons are taken to have one mean free path λ, which isn't calculated. Correlations that make electrons heavier are left out.", "These are the figures of the magnetic order that is given, and can change much with that order."], "caution": "The crystal's structure or ground state is in some doubt; see the notes after the results.", "structure": {"cell": {"a": 4.152, "c": 8.82}, "sites": [["Sr", "1a", 0, 0, 0], ["Ca", "1b", 0, 0, 0.5], ["Cu", "2d", "1/3", "2/3", 0.265], ["Ge", "2d", "1/3", "2/3", 0.739]], "relaxed_in": "r²SCAN", "starting_structure": "a calculated one from the Alexandria database"}, "values": {"plasma_frequency_eV": 4.6, "rms_fermi_velocity_1e5_m_per_s": 5.43, "resistivity_times_mean_free_path_1e-16_ohm_m2": 15.0, "lowest_plasma_frequency_eV": 1.65, "highest_plasma_frequency_eV": 5.51, "resistivity_times_mean_free_path_along_best_axis_1e-16_ohm_m2": 11.1, "resistivity_times_mean_free_path_along_worst_axis_1e-16_ohm_m2": 52.2, "spin_polarisation_of_current_percent": -4}, "ground_state": {"method": "r²SCAN", "program": "dft", "energy_above_hull_meV_per_atom": 27, "magnetic_order": "ferromagnetic", "kind_of_order_is_decided_in_this_method": false}, "notes_on_the_results": {"notes": ["The plasma frequency is 5.51 eV in the ab plane and 1.65 along c, with a root mean square of 4.60.", "The resistivity times λ is 11.1 × 10⁻¹⁶ Ω m² in the ab plane and 52.2 along c, with a harmonic mean of 15.0.", "The mean plasma frequency is 3.19 eV for the majority spin and 3.31 eV for the minority spin, which add in squares. In these sums the two spins have 0.14 and 0.47 states per eV and atom, with root-mean-square velocities of 7.88 and 4.45 × 10⁵ m/s. With one relaxation time, the current's spin polarisation is 4%, in favour of the minority spin.", "The remaining notes are on the crystal's structure and ground state.", "The magnetic order is undecided, since the lowest states are too close to rank with confidence. DFT often gives a metal weak moments that the real one lacks, so this one's may not be real."]}, "run_times": {"this_property": ["r²SCAN single point with band energies, 3 runs (6 atoms, 882 k-points, spin-polarised): from 13 s (bands at 69 k-points) to 18 s (bands at 198 k-points) on 16 vCPUs (AMD EPYC), summing to 47 s.", "BoltzTraP2, band interpolation and Boltzmann transport, 2 runs (6 atoms, 10 bands): 11 s (69 irreducible k-points) and 12 s (198 irreducible k-points) on 4 vCPUs (AMD EPYC).", "Together these used 14 vCPU-minutes."]}}